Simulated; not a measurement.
{"formula": "U2N2Se", "space_group": "P-3m1", "property": "band gap", "method": {"name": "HSE06, without phonons or spin–orbit coupling", "program": "dft", "known_error": "We have no test on such magnets, and in our tests on four magnetic dioxides of actinides HSE06 missed the measured gap by 0.3 eV on average."}, "notes": ["Whether the gap is direct is judged in the zone of the magnetic cell, which is twice as large as the crystal's primitive cell and folds its bands.", "HSE06 with spin–orbit coupling isn't set up here for magnets.", "Spin–orbit coupling, which is left out, splits a partly filled f shell, and may change this gap markedly.", "The remaining notes are on the crystal's structure and ground state.", "A partly filled 5f shell has several states in r²SCAN, and a calculation can end in one that is up to 0.1 eV per atom above the lowest, with another gap and another ranking of the magnetic orders. In our tests, r²SCAN's volumes for metals with moments on uranium ran from 4% too small to 7% too large. In our tests against measurement, r²SCAN bound U₂N₃ too strongly, by 0.12 to 0.15 eV per atom, though it had UN's formation energy right.", "DFT can miss strong correlation in the 5f bands of uranium, so the real states at the Fermi level may be quite different.", "r²SCAN can give a metal moments that are too large, or that the real one lacks, and can choose the wrong order."], "caution": "Some of these results are doubtful; see the notes after them.", "structure": {"cell": {"a": 3.841, "c": 7.009}, "sites": [["U", "2d", "1/3", "2/3", 0.2975], ["N", "2d", "1/3", "2/3", 0.6263], ["Se", "1a", 0, 0, 0]], "relaxed_in": "r²SCAN", "starting_structure": "a calculated one from the Materials Project"}, "values": {"band_gap_eV": 1.1, "gap_type": "indirect, but nearly direct", "least_direct_gap_eV": 1.13, "band_gap_with_spin_orbit_eV": null}, "ground_state": {"method": "r²SCAN", "program": "dft", "energy_above_hull_meV_per_atom": 0, "band_gap_eV": 0.0, "band_gap_with_spin_orbit_eV": 0.0, "magnetic_order": "antiferromagnetic"}, "notes_on_the_results": {"notes": ["HSE06's state is the lower of two that were found with the d or f orbitals filled differently, by 130 meV per atom.", "The structure was relaxed as a metal's, since r²SCAN leaves it no gap.", "The remaining notes are on the crystal's structure and ground state.", "Learned potentials relaxed some other structures of this formula and put them higher, and DFT didn't calculate them, so one may still be lower.", "The ground state's moments on uranium are the spins alone, without the orbital moments that spin–orbit coupling brings. The real moments on uranium, and their order, may be quite different, and in many such metals they vanish."]}, "run_times": {"this_property": ["HSE06 single point with band energies, 2 runs (10 atoms, 98 k-points, bands at 10 k-points, spin-polarised): 5.6 to 15 min each on 16 vCPUs (AMD EPYC).", "PBEsol+U single point, 4 runs (10 atoms, 16 k-points, spin-polarised): 7 to 65 s each on 4 vCPUs (AMD EPYC), summing to 2.4 min.", "PBEsol+U search for the lowest filling of the orbitals (10 atoms, 16 k-points, spin-polarised, light settings): 4.3 min on 4 vCPUs (AMD EPYC).", "Together these used 5.9 vCPU-hours."]}}